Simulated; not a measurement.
{"formula": "YPtSn", "space_group": "P-62m", "property": "phonon-limited electrical resistivity", "method": {"name": "Harmonic phonons and their coupling to the electrons by linear response in r²SCAN, without spin–orbit coupling, and then the Boltzmann equation, whose result our own script scales to the converged plasma energy", "program": "dft", "known_error": "In our tests it gave 0.35 to 1.6 times the measured resistivities of 37 compounds, and typically 0.85 times."}, "notes": ["The mesh of phonons stands for a supercell 12 Å wide. The electrons' smearing of 0.4 eV, with which the phonons were calculated, can hide a weak charge-density wave. For the sums over the Fermi surface, the phonons and their coupling were interpolated onto a much denser mesh.", "The resistivity that is given without an axis is the inverse of the conductivity's mean over directions, the mean free path is a mean too, and the plasma energy a root mean square.", "Spin–orbit coupling is left out, which may matter with Pt.", "In our tests on 20 superconductors, λ in r²SCAN was typically 1.5 times the value inferred from experiment."], "caution": "Some of these results are doubtful; see the notes after them.", "structure": {"cell": {"a": 7.483, "c": 4.017}, "sites": [["Y", "3f", 0.4052, 0, 0], ["Pt", "1a", 0, 0, 0], ["Pt", "2d", "1/3", "2/3", 0.5], ["Sn", "3g", 0.7413, 0, 0.5]], "relaxed_in": "r²SCAN", "starting_structure": "a calculated one from the Open Quantum Materials Database"}, "values": {"resistivity_300K_microohm_cm": 30, "resistivity_by_axis_300K_microohm_cm": {"a": 45, "c": 18}, "resistivity_rise_300K_percent_per_K": 0.35, "resistivity_77K_microohm_cm": 5.9, "resistivity_of_8nm_wire_along_best_of_three_axes_300K_microohm_cm": 28, "current_weighted_mean_free_path_300K_nm": 12, "drude_lifetime_300K_fs": 19, "electronic_thermal_conductivity_by_wiedemann_franz_300K_W_per_m_K": 25, "plasma_energy_eV": 2.9, "plasma_energy_by_axis_eV": {"a": 2.2, "c": 4.0}, "root_mean_square_fermi_speed_1e6_m_per_s": 0.49, "states_of_both_spins_at_fermi_level_per_eV_per_atom": 0.3, "electron_phonon_coupling_lambda": 0.2, "transport_electron_phonon_coupling": 0.23, "phonon_energy_below_which_half_of_the_transport_coupling_lies_meV": 11, "phonon_energy_below_which_half_of_the_resistivity_at_77K_lies_meV": 9.7}, "ground_state": {"method": "r²SCAN", "program": "dft", "energy_above_hull_meV_per_atom": 0, "magnetic_order": "none"}, "notes_on_the_results": {"notes": ["In μΩ cm, the resistivity is 1207 times the transport coupling, λ_tr, over the square of the plasma energy in eV, times 0.98 for how fully 300 K excites the phonons, and times 0.93 for the rest: the current favours the states that scatter least, and the bands change within kT of the Fermi level. The rise with temperature and the value at 77 K are by Ziman's formula, which at 77 K lay 10 to 80% above the full Boltzmann equation in our tests.", "The wire is a square one along c, the best of three directions at right angles, whose walls scatter every electron diffusely. Wires in other directions may differ: in our two tests on cubic metals, they gave up to 7% more in NiAl, and about twice as much in ReO₃.", "The mean free path isn't scaled to the converged plasma energy, and its convergence with the mesh for the Fermi surface wasn't checked. With an eighth of the points on the mesh for the Fermi surface, the resistivity comes out within 1%, and the wire's differs by under 1%. The full mesh's density of states is within 3% of the converged one. The phonons' own mesh wasn't refined. At q = (0, 0, 0.5) and q = (0.5, 0, 0.5) in the reciprocal axes of the cell that is given, where a distortion would double the primitive cell, the phonons are merely interpolated, so an instability there could be missed."]}, "run_times": {"this_property": ["r²SCAN single point, 2 runs (9 atoms): 8 s (54 k-points) and 21 s (588 k-points) on 4 vCPUs (AMD EPYC).", "r²SCAN relaxation (9 atoms, 225 k-points, 2 steps): 16 s on 4 vCPUs (AMD EPYC).", "r²SCAN DFPT electron–phonon coupling with its ground state, Boltzmann resistivity and Eliashberg equations (9 atoms, 324 k-points, 12-point q-mesh, 6,144-point fine k- and q-mesh): 14 min on 60 vCPUs (Intel Xeon).", "Together these used 14 vCPU-hours."]}}